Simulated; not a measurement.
{"film": "amorphous In–Ga–Zn oxide (In:Ga:Zn = 1:3:2)", "defect": "an oxygen vacancy", "method": "Plane-wave PAW DFT in VASP 6.6.1, with the potentials In_d, Ga_d_GW, Zn, O and H, at 450 eV, in a periodic amorphous cell of about 72 metal atoms, made self-consistent at the one k-point (¼, ¼, ¼). Each run begins with a rough one in PBEsol, which in a charged cell gives a BRMIX warning, as it starts from neutral atoms. Every run is a single point at a structure that r²SCAN relaxed in our DFT code, in a cell that a learned potential had quenched. A defect's structure is a minimum from a search about one site. It needn't be the lowest there, nor its charge the stable one. The cell has one defect for about 100 O, and a uniform background cancels any charge. Its O are matched to the perfect film's by the least movement, which also names any vacant site, and a distance from the defect is from the nearest of that site and its H. r²SCAN and LAK are meta-GGAs, and HSE06 is a screened hybrid. A quadrupole coupling, as NMR sees it, is C_Q = eQV_zz/h, where V_zz is the largest principal value in size of the electric field gradient at the nucleus, with the atoms at rest and no spin. η is that tensor's asymmetry, from 0 to 1, and near 1 the sign of C_Q means little. Q is 2.85783 for ²H, −25.58 for ¹⁷O, 772 for ¹¹⁵In, 107 for ⁷¹Ga and 122 for ⁶⁷Zn, in mb (Pyykkö, Mol. Phys. 116, 1328, 2018), the last good to 8%. The cores are frozen, so their polarisation is left out. The atoms described are any H, any hydroxyl's O, the nearest metal to any H on metal and, where electrons are trapped, the nearby metal or pair of metals whose spheres gain most s electrons in r²SCAN. Beside an H, those must also match the metals that hold the electrons in our DFT code. If that leaves no O or no metal, the most changed one is added, which is that within 4 Å whose 1s level the defect moves most, up or down. In, Ga and Zn count as bonded to O within 2.65, 2.35 and 2.5 Å, and to H within 2.45, 2.2 and 2.25, and H to O within 1.3.", "film's_making": "The film is modelled by 8 cubic, periodic and stoichiometric cells of 168 atoms, with no surface and no hydrogen of their own. A learned potential cooled each from a melt, at 10 K/ps from 1,900 to 700 K, at no pressure. r²SCAN relaxed the cells to zero pressure, though a cube keeps a shear stress of about 1 GPa, and aged them: it put a vacancy (neutral, and +2) or a proton at each O, or a hydride beside each metal atom, relaxed, undid that and relaxed again, and kept any form that was over 0.04 eV lower with no O–O or metal–metal bond. A wider search can still find lower ones. A sputtered or ALD film isn't made so, and its structure may differ.", "known_errors": "Against PySCF's r²SCAN with all electrons in 11 small molecules, the gradients at In, Ga and Zn were on average 10 to 12% too small with the usual potentials, and 2 to 4% with semicore ones, which free the next s and p shells. With either they were about 4% too small at O, and 3% too large at H. In four cells of amorphous InGaZnO₄, semicore potentials raised In's by 10%, Ga's by 9% and Zn's by 4%. No value here is corrected for that. In five defects' cells with the usual potentials, a cutoff of 600 eV or four k-points moved an element's in r²SCAN by under 1% on average. No larger cell was tried, and no second code has repeated a film.", "lab_check": "Against seven measured couplings of Zn, Ga and O in crystalline oxides and hydroxides, r²SCAN's median miss was 20%, which misses our bar of 15%, LAK's 20% and HSE06's 18%. r²SCAN's were 20 to 26% too small at three Ga, 43% at the one Zn, and up to 17% too large at three O. With semicore potentials, which we tried afterwards, its median miss was 18%. We found none at In or H, or in a film.", "series": "Quadrupole couplings: oxygen vacancies in amorphous In–Ga–Zn oxide (In:Ga:Zn = 1:3:2)", "cell": {"name": "cell 6, site 142", "atoms_with_no_defect": "In12 Ga36 Zn24 O96", "side_Å": 12.77, "film's_density_g/cm³": 5.48}, "charge": "+2", "metals_about_the_vacant_site_in_the_perfect_film": "Ga2Zn", "atoms_within_4_Å_of_the_defect_or_described_below,_by_their_numbers_in_this_cell,_xyz_in_Å": "the vacant site: 0.00 0.00 0.00; O 153: -0.30 0.81 1.40; Ga 30: 1.20 -0.33 1.43; Ga 32: 0.39 0.38 -2.55; Zn 49: -1.93 -0.14 1.74; O 111: 2.03 -0.08 -1.92; O 152: 2.83 0.06 0.65; O 87: 1.31 -2.26 1.27; O 137: -0.80 1.68 -2.30; O 121: -1.63 -2.07 1.45; O 105: -0.21 -1.30 -2.87; Ga 26: 0.09 2.61 2.00; Zn 64: -0.81 3.13 -1.13; Ga 19: 3.17 1.17 -0.85; O 104: 1.49 -0.48 3.29; Ga 13: -1.53 -2.41 -2.29; Zn 54: 0.47 -3.64 0.17; O 144: 1.84 2.34 2.26; O 123: 2.21 2.56 -1.72; O 124: -0.24 3.74 0.60; O 119: -3.03 -1.94 -1.34; O 81: -1.12 -3.62 -0.93; O 141: -3.72 0.21 1.32; Zn 48: 2.36 -1.83 -2.66", "about_this_form": ["A wider search in r²SCAN has since found a lower form at this site and charge."], "nuclei": [{"nucleus": "¹⁷O of atom 152", "is": "the most changed O within 4 Å", "neighbours_(and_how_many_O_each_metal_has)": "Ga at 1.84 Å (4 O), Ga at 1.90 Å (5 O), In at 2.11 Å (5 O)", "from_the_defect_Å": 2.9, "in_the_perfect_film": "Ga at 1.84 Å (4 O), Ga at 1.87 Å (4 O), In at 2.15 Å (5 O)", "moved_from_there_Å": 0.39, "in_the_perfect_film_in_r²SCAN": {"C_Q_MHz": 5.44, "η": 0.25}, "C_Q_MHz": {"r²SCAN": 7.03, "LAK": 6.64, "HSE06": 7.25}, "η": {"r²SCAN": 0.14, "LAK": 0.14, "HSE06": 0.13}}, {"nucleus": "⁶⁷Zn of atom 49", "is": "the most changed metal within 4 Å", "neighbours": "O at 1.87, 1.92, 1.97 and 2.30 Å; nearest metal Ga at 2.87 Å", "from_the_defect_Å": 2.61, "in_the_perfect_film": "O at 1.92, 1.95, 1.96 and 2.12 Å; nearest metal Ga at 2.81 Å", "moved_from_there_Å": 0.84, "in_the_perfect_film_in_r²SCAN": {"C_Q_MHz": 31.3, "η": 0.59}, "C_Q_MHz": {"r²SCAN": 33.3, "LAK": 33.9, "HSE06": 34.0}, "η": {"r²SCAN": 0.6, "LAK": 0.58, "HSE06": 0.63}}], "other_atoms_within_4_Å": {"columns": "the atom (and its neighbours), its distance from the defect in Å, C_Q in MHz in the perfect film in r²SCAN, the same here in r²SCAN, LAK and HSE06, and η here in r²SCAN", "rows": ["O 153 (Ga2Zn, was Ga2Zn2) 1.65 3.01 5.53 5.16 5.70 0.73", "Ga 30 (4 O) 1.90 12.9 17.5 17.5 18.1 0.84", "Ga 32 (4 O) 2.60 7.5 37.2 37.5 38.8 0.81", "O 111 (Ga2Zn) 2.79 4.75 5.23 4.82 5.42 0.28", "O 87 (Ga2Zn, was Ga2Zn2) 2.90 3.21 5.11 4.89 5.25 0.37", "O 137 (InGaZn) 2.96 2.73 4.76 4.44 4.93 0.64", "O 121 (Ga2Zn) 3.01 4.47 4.00 3.84 4.09 0.78", "O 105 (Ga2Zn) 3.16 3.91 -4.46 -4.17 -4.65 0.49", "Ga 26 (4 O) 3.28 17.2 -18.1 -18.1 -18.9 0.24", "Zn 64 (5 O) 3.43 -25.6 -33.4 -33.8 -35.0 0.40", "Ga 19 (5 O, was 4 O) 3.49 -11.4 -8.8 -8.8 -8.9 0.45", "O 104 (Ga2Zn2) 3.65 -2.78 2.59 2.50 2.65 0.47", "Ga 13 (4 O) 3.66 -20.2 -23.1 -23.0 -24.0 0.52", "Zn 54 (4 O) 3.67 22.6 -17.8 -18.1 -18.4 0.88", "O 144 (GaZn2) 3.74 4.15 4.96 4.67 5.12 0.23", "O 123 (InGa2) 3.79 4.89 4.43 4.18 4.62 0.83", "O 124 (Ga2Zn) 3.79 5.68 5.87 5.54 6.06 0.52", "O 119 (Ga2Zn) 3.84 -3.73 -3.95 -3.77 -4.08 0.91", "O 81 (GaZn2) 3.90 -3.47 -2.91 -2.80 -3.02 0.81", "O 141 (GaZn3) 3.96 3.66 3.78 3.59 3.88 0.39", "Zn 48 (4 O) 4.00 23.7 27.5 28.1 27.8 0.70"]}, "run_times": ["r²SCAN ground state, with core levels and field gradients, in VASP, 2 runs (167 to 168 atoms): 730 to 1,169 s each on 16 vCPUs (AMD EPYC).", "LAK ground state, with core levels and field gradients, in VASP (167 atoms): 765 s on 16 vCPUs (AMD EPYC).", "HSE06 ground state, with core levels and field gradients, in VASP (167 atoms): 4,081 s on 16 vCPUs (Intel Xeon)."]}